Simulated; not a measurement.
{"title": "A matched pair for the selective deposition of Mo: MoCl₅, with no inhibitor, on oxidised TiN and on SiO₂", "precursor": "MoCl₅ [molybdenum pentachloride]", "co-reactant": "H₂ [hydrogen]", "series": ["Selective deposition: MoCl₅ [molybdenum pentachloride], with no inhibitor, on two surfaces. The first is each member in turn, and the second is amorphous SiO₂ with 4.1 OH per nm²", "Selective deposition: each precursor, with no inhibitor, on two surfaces. The first is TiN(111), with a full layer of O in the places of the next N, and H on one O in three, and the second is amorphous SiO₂ with 4.1 OH per nm²"], "method": "Plane-wave PAW DFT, on periodic slabs. Learned potentials quenched any glass and proposed the poses and paths, and r²SCAN+rVV10 refined the lowest, so it gives the structures, bond lengths and charges. The other functionals' energies are single points on those structures, with hybrids only where the slab has a gap. A lower pose or path may exist, and only a few sorts of first reaction were searched.", "known_errors": "Such calculations failed our test of whether they predict a measured selectivity. A kinetic rule, which we fixed beforehand, turned their energies into a call of growth on one surface, on the other, or with no selectivity. It was right for 22 of 50 published cases (44%), where always saying “no selectivity” is right for 25. Of the 25 selective cases it got 6 and had 3 backwards, and it called 9 of the other 25 selective. Where all the functionals agreed it was right for 19 of 38. On 24 further cases it got 11, as does that same guess. This tests the slabs, the energies and that rule together, and says nothing of any one energy's accuracy. The simpler comparisons of rates that are given here weren't tested themselves, and neither they nor the methods' agreement should be read as a forecast of whether or where a film grows. Each surface is one small, ideal patch, which is taken to stay as it is. A rate is that of the most reactive site that was found, however scarce, so a face with few such sites can seem as reactive as one with many. Steps, grain boundaries, dirt, later reactions, the precursor's decomposition in the gas and the growth of nuclei are left out, so a ratio of first steps' rates isn't a film's selectivity. This method's transition states missed our check against measurements: r²SCAN+rVV10 put 18 of 19, mostly of small molecules on silicon and metals, lower against the gas than experiments do, and was off by 0.38 eV on average (76% of their mean size, or 3.7 decades in a rate at 250 °C), and rev-vdW-DF2 by 0.30 eV (59%). A second check judged r²SCAN+rVV10's mean errors by pass marks that we fixed beforehand. Its measurements are mostly of small molecules, and its desorptions mostly of weakly bound ones, near 200 K. The 55 free-energy barriers to desorption from metals were 22% off, mostly too high, which passes, but is no better than guessing one value for all (rev-vdW-DF2 was 30% off, mostly too low, and misses). Without Au and Ag r²SCAN+rVV10's error is 32%, which would miss. The 31 on bare oxides and graphite were 18% off, which passes (rev-vdW-DF2 was 29% off, and misses). The 20 prefactors of desorption were 1.5 decades off, mostly too high, which only just passes, but is no better than guessing one value for all. The 16 free-energy barriers to a first reaction on metals were 26% off, mostly too low, which misses (rev-vdW-DF2 was 26% off, mostly too low, and misses). The 14 free-energy barriers to a layer's decomposition on metals were 51% off, mostly too high, which misses, and is no better than guessing one value for all (rev-vdW-DF2 was 50% off, and misses). The worst was four times too high, in a perfect layer that left its fragments no free site, and 3 more layers gave no value. The 10 chances that a precursor reacts at a collision were 4.2 decades off, too high in 8, which misses, and is no better than guessing one value for all (rev-vdW-DF2 was 4.0 decades off, too high in 8, and misses). About half of those references are our estimates from the dose that saturates a face, whereas the calculation is for its best site. The 12 chances that H₂ or CH₄ reacts at a collision with a metal were 1.6 decades off, too high in 12, which passes (rev-vdW-DF2 was 1.0 decades off, too high in 10, and passes). The 43 full layers' densities were 27% off, which misses. On metals the outcome was right for 42 of 43 molecules that react on heating, and 18 of 27 that leave whole, which misses. Another 5 of its slowest cases hadn't ended. No rate was checked for a precursor of Mo, Ru or Hf, on a native oxide, or for any precursor on a layer. Our oxidised TiN ends in a closed, ordered layer, in which each O is bonded to three Ti, with no terminal OH or open Ti. In r²SCAN+rVV10 at 250 °C, eight inhibitors reacted 3 to 26 decades more slowly on it than on our amorphous TiO₂, so a real, disordered oxide on TiN may be far more reactive. The SiO₂ slab isn't in its lowest form. The values here count from the slab as it was prepared, unless they say otherwise.", "definitions": "Energies are electronic ones, in eV, with no zero-point term. A binding energy, a top and a reaction energy count from the surface and the molecule apart, and are negative where they lie lower. A reaction's top is its highest saddle, or what stands in for one, and its products may lie higher still. Its barrier is that top above the whole molecule's bound state, as it's given. No barrier was searched between that state and the gas or a path's start, so the desorption barrier is taken as the binding's size. A reaction's values are those of the site where its path was followed, and its product may lie lower at another. A table of the fastest reaction's rates takes each method's own fastest at each temperature. A star marks what is bound to the surface, and ·H a molecule or ligand that has taken up a hydrogen.", "rates": {"about": "Rates are by transition-state theory, from each named method's energies on r²SCAN+rVV10's structures, with a value for each temperature. The spread is the range of the methods' logarithms. rev-vdW-DF2 and optB88-vdW are close kin, so their agreement shows little. Gases are ideal, with their translation, rigid rotation, symmetry number and spin. Calculated vibrations are r²SCAN+rVV10's harmonic ones, of the whole molecule and of the surface's light atoms that it engages. A small imaginary one counts as real, and any under 50 cm⁻¹ is raised to that. Estimated vibrations come from a rule of ours, which turns a gas's rigid motions into soft vibrations and is fitted to calculated ones, so their prefactors are only typical ones. On 919 calculated states, most of them outside that fit, it misses the free energy's thermal part by 12% on average (about 13-fold in a rate at 280 °C), and by far more with bulky ligands, so it's shifted to match a like calculated state where there is one. Where H₂ meets a precursor's fragment, the estimate for a top or an added product is instead the median of the like calculated ones, which misses those by 7% on average. Every site is taken to cover 0.2 nm², to match the calculated one, to ignore its neighbours and to trap each molecule that strikes it while it's empty. Desorption follows from that by detailed balance. “At once” marks a constant over kT/h, about 10¹³ s⁻¹, where this theory fails and no spread is given. A reaction's rate is how fast an unreacted site is converted for good, if that were its only reaction. A product can fall back until its by-product leaves, or until a further step uses it up, which is assumed to take a second. Only the time that a site spends unreacted is counted, so a rate can exceed that step's. The rate includes the wait for a molecule, so it can't exceed the collisions, and methods that all reach that limit may still differ on the barrier. Tunnelling, other conformers and a weakly bound molecule's free gliding are left out, so the spread isn't the whole error. These are single steps on an ideal face, and not rates of growth.", "celsius": [250, 400, 550], "pressures_Pa": {"precursor": 10, "co-reactant": 100}}, "surfaces": {"oxidised TiN": {"is": "TiN(111), with a full layer of O in the places of the next N, and H on one O in three", "note": "The full, ordered layer is an idealised ending.", "work_function_eV": {"r²SCAN+rVV10": 3.53}}, "SiO₂": {"is": "amorphous SiO₂ with 4.1 OH per nm²", "note": "This is one patch of 1.5 nm² of one glass, whose sites differ from each other and from other patches'. It has strained small rings, and hollows about 5 Å deep.", "slab's_band_edges_from_the_vacuum_eV": {"r²SCAN+rVV10": {"highest_filled": -8.15, "lowest_empty": -1.93}, "HSE06-D3(BJ)": {"highest_filled": -9.09, "lowest_empty": -1.75}}}}, "precursor_on_the_clean_surfaces": {"SiO₂": {"cell": "1.45 nm², 101 atoms before the gas, 1×1 k-points and 540 eV", "whole_molecule": {"held_by": "1 bond between its Mo and the face's O and 1 hydrogen bond between its Cl and the face's H", "shortest_distances_Å": {"its Mo to the face's O": 2.28, "its Cl to the face's H": 2.11}, "bader_charge_of_the_bound_molecule_e": -0.04, "binding_energy_eV": {"r²SCAN+rVV10": -1.08, "rev-vdW-DF2": -0.9, "optB88-vdW": -1.18, "HSE06-D3(BJ)": -1.15, "spread": "0.28 eV (26%)"}, "vibrations": "calculated", "desorption": {"log10_prefactor_per_second_at_400_C": 17.6, "log10_rate_constant_per_second": {"r²SCAN+rVV10": [8.3, 10.4, 11.7], "rev-vdW-DF2": [10.0, 11.7, 12.8], "optB88-vdW": [7.4, 9.7, 11.1], "HSE06-D3(BJ)": [7.6, 9.9, 11.3], "spread": [2.6, 2.0, 1.7]}}}, "fastest_reaction_by_r²SCAN+rVV10_at_400_C": {"equation": "O–H* + MoCl₅ → O–MoCl₄* + HCl", "doubts": ["Some of these results are doubtful; see the notes after them."], "sort": "exchange of its Cl with the face's O–H", "lengths_at_its_top_Å": {"O–H, parting": 1.83, "H–Cl, forming": 1.31, "Mo–O, forming": 1.96}, "top_eV": {"r²SCAN+rVV10": -0.41, "rev-vdW-DF2": -0.31, "optB88-vdW": -0.62, "HSE06-D3(BJ)": -0.51, "spread": "0.31 eV (76%)"}, "reaction_energy_with_the_by_product_in_the_gas_eV": {"r²SCAN+rVV10": -0.2, "rev-vdW-DF2": -0.15, "optB88-vdW": -0.4, "HSE06-D3(BJ)": -0.35, "spread": "0.25 eV (125%)"}, "the_same_with_the_product_settled_to_a_lower_form_which_the_rates_do_not_use_eV": {"r²SCAN+rVV10": -0.67, "rev-vdW-DF2": -0.5, "optB88-vdW": -0.65, "HSE06-D3(BJ)": -0.72, "spread": "0.22 eV (33%)"}, "desorption_barrier_of_the_by_product_eV": {"r²SCAN+rVV10": 0.34, "rev-vdW-DF2": 0.31, "optB88-vdW": 0.4, "HSE06-D3(BJ)": 0.37, "spread": "0.09 eV (26%)"}, "vibrations": "calculated", "log10_prefactor_per_second_at_400_C": 13.3, "notes_on_the_results": {"doubts": ["Another proposed path, which might be lower, came to nothing in DFT."]}}, "log10_rate_of_the_fastest_reaction_per_site_per_second": {"r²SCAN+rVV10": [3.1, 2.3, 1.8], "rev-vdW-DF2": [2.2, 1.6, 1.2], "optB88-vdW": [4.1, 3.1], "HSE06-D3(BJ)": [3.8, 3.0, 2.4]}, "other_reactions": [{"equation": "MoCl₅ → MoCl₄* + Cl*", "no_result": "DFT followed it, but its top, its product or its rate was unsound, so its values are left out. As calculated it wasn't clearly faster than those that are given, though it might be."}]}}, "co_reactant_on_the_clean_surface": {"oxidised TiN": {"cell": "0.93 nm², 112 atoms before the gas, 3×3 k-points and 540 eV", "whole_molecule": {"held_by": "no bond or hydrogen bond, going by distances", "shortest_distances_Å": {"its H to the face's H": 2.23}, "bader_charge_of_the_bound_molecule_e": 0.0, "binding_energy_eV": {"r²SCAN+rVV10": -0.08, "rev-vdW-DF2": -0.08, "optB88-vdW": -0.1, "spread": "0.02 eV"}, "vibrations": "calculated", "desorption": {"log10_prefactor_per_second_at_400_C": 12.5, "log10_rate_constant_per_second": {"r²SCAN+rVV10": [12.8, 12.8, 12.7], "rev-vdW-DF2": [12.8, 12.8, 12.7], "optB88-vdW": [12.6, 12.6, 12.6], "spread": [0.2, 0.2, 0.1]}}}, "fastest_reaction_by_r²SCAN+rVV10_at_400_C": {"equation": "OH* + H₂ → H* + H₂O", "sort": "condensation of its H–H with the face's O–H group", "lengths_at_its_top_Å": {"H–H, parting": 1.14, "H–O, forming": 1.04, "Ti–H, forming": 1.76}, "barrier_eV": {"r²SCAN+rVV10": 2.64, "rev-vdW-DF2": 2.62, "optB88-vdW": 2.71, "spread": "0.09 eV (3%)"}, "top_eV": {"r²SCAN+rVV10": 2.56, "rev-vdW-DF2": 2.54, "optB88-vdW": 2.6, "spread": "0.06 eV (2%)"}, "reaction_energy_with_the_by_product_in_the_gas_eV": {"r²SCAN+rVV10": 1.66, "rev-vdW-DF2": 1.53, "optB88-vdW": 1.62, "spread": "0.13 eV (8%)"}, "desorption_barrier_of_the_by_product_eV": {"r²SCAN+rVV10": 0.65, "rev-vdW-DF2": 0.59, "optB88-vdW": 0.62, "spread": "0.06 eV (9%)"}, "vibrations": "calculated", "log10_prefactor_per_second_at_400_C": 10.4}, "log10_rate_of_the_fastest_reaction_per_site_per_second": {"r²SCAN+rVV10": [-21.6, -16.0, -12.4], "rev-vdW-DF2": [-21.4, -15.8, -12.2], "optB88-vdW": [-22.0, -16.3, -12.6], "spread": [0.6, 0.5, 0.4]}, "other_reactions": [{"equation": "H₂ → H* + H*", "r²SCAN+rVV10": {"top_eV": 2.7, "reaction_energy_eV": 1.2}, "notes_on_the_results": {"doubts": ["At 400 °C its product mostly falls back."]}}]}}, "co_reactant_on_what_the_precursor_leaves_at_250_C": {"oxidised TiN": {"the_fragment": "It's the product of O–H* + MoCl₅ → O–MoCl₄* + HCl. The fragment is taken as given. By r²SCAN+rVV10 at 250 °C and 10 Pa it forms at 10^4.1 s⁻¹ for each site. That first reaction has doubts of its own.", "cell": "0.93 nm², 116 atoms before the gas, 3×3 k-points and 540 eV", "whole_molecule": "No adsorbed state in which it stays whole is given.", "fastest_reaction_by_r²SCAN+rVV10_at_400_C": {"equation": "MoCl₄* + H₂ → MoHCl₃* + HCl", "doubts": ["Some of these results are doubtful; see the notes after them."], "sort": "transfer of its hydrogen to the fragment's Cl", "lengths_at_its_top_Å": {"H–H, parting": 1.63, "H–Cl, forming": 1.33, "Mo–H, forming": 1.7}, "reaction_energy_with_the_by_product_in_the_gas_eV": {"r²SCAN+rVV10": 1.15, "rev-vdW-DF2": 1.09, "optB88-vdW": 1.16, "spread": "0.07 eV (6%)"}, "vibrations": "calculated", "notes_on_the_results": {"doubts": ["An approximate top stands in for its transition state, so its rate is rough.", "Its saddle is DFT's version of a proposed path's top, and wasn't joined to the reactants and the product, so a higher one may lie on the way."]}}, "log10_rate_of_the_fastest_reaction_per_site_per_second": {"r²SCAN+rVV10": [-4.9, -2.8, -1.6], "rev-vdW-DF2": [-5.7, -3.5, -2.2], "optB88-vdW": [-5.7, -3.6, -2.2], "spread": [0.8, 0.8, 0.6]}, "notes_on_the_results": {"doubts": ["No bound state of the whole molecule was found."]}}}, "comparison": {"about": "These are calculated steps on ideal slabs, and no forecast of whether or where a film grows, even where the methods agree. A rule that we built on such steps called 22 of 50 published cases of selective deposition rightly (44%), where always saying “no selectivity” gets 25. What follows comes from the same states as the rates above. The precursor's uptake is how often an empty site gains it for at least a second. Where the bound molecule stays that long, every collision is assumed to count, less any that a calculated saddle before that state turns back. Otherwise it's the collisions times the chance of its likeliest reaction that leaves its central atom there. It has a range where a product can fall back or carry that atom off, or where the whole molecule, if it ignored its neighbours, would fill most sites but leaves within a second, as the further step that uses that state up takes a second or no time. Where r²SCAN+rVV10 has a by-product leave within that second, its calculated exit is the further step, and gives no range.", "log10_of_the_precursor's_uptake_on_oxidised TiN_over_that_on_SiO₂": {"r²SCAN+rVV10": [1.0, 1.8, 2.2], "rev-vdW-DF2": [2.0, 2.5, 2.8], "optB88-vdW": [0.0, 0.4, 1.0], "spread": [2.0, 2.1, 1.8]}, "at_400_C": "By r²SCAN+rVV10, on oxidised TiN the precursor is taken up by reacting (O–H* + MoCl₅ → O–MoCl₄* + HCl), at about 10^4 s⁻¹. On SiO₂ the precursor is taken up by reacting (O–H* + MoCl₅ → O–MoCl₄* + HCl), at about 10^2 s⁻¹. On SiO₂ that reaction may have an easier way than the one that is given, so the rate may be too low. Its calculated uptake is at least tenfold faster on oxidised TiN by r²SCAN+rVV10 and rev-vdW-DF2, but within tenfold on the two by optB88-vdW. It's over 1 s⁻¹ on both by all 3 methods."}, "run_times": {"about": "Measured hours of all the calculations that this pair draws on, most of which other records share. A card is a GPU.", "programs": ["dft", "dft", "PET-MAD-S 1.6.0", "simple-dftd3 1.7"], "r²SCAN+rVV10": {"core_hours": 1322.81}, "rev-vdW-DF2": {"core_hours": 54.19}, "optB88-vdW": {"core_hours": 52.08}, "HSE06-D3(BJ)": {"core_hours": 6.76, "card_hours": 0.06}, "ωB97M-V": {"core_hours": 2.57}, "searches, and other runs": {"core_hours": 124.46, "card_hours": 0.07}}}